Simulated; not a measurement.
{"formula": "Li6TeO6", "space_group": "R-3", "property": "relaxed structure and formation energy", "method": {"name": "r²SCAN", "program": "dft", "known_error": "On oxides and halides in our tests, it missed measured formation enthalpies by 0.07 eV per atom and volumes by 1% on average. Its competing phases and elements may have used any of our builds. Put on one zero, their energies agreed within 0.13 meV per atom in nine of ten, but about one magnetic run in fifty ended in another state."}, "notes": ["A learned potential took the relaxation's first steps, and DFT finished it. No distortion of lower symmetry was looked for, except any that an order of spins or orbitals brings, so the crystal may be unstable against one.", "The values with spin–orbit coupling rest on a further run, with no atom moved. All the others leave it out.", "The hull is built from a list of measured and predicted phases of these elements, in the same method. Most of those were relaxed by a learned potential and then loosely by DFT, which in a few left the potential's cell as it was.", "The formation energy is relative to bcc Li, trigonal Te and O₂ molecules.", "The gap in r²SCAN is typically 20 to 30% too narrow, by our tests."], "caution": "Some of these results are doubtful; see the notes after them.", "structure": {"cell": {"a": 7.889, "c": 6.96}, "sites": [["Li", "18f", 0.0272, 0.2685, 0.6731], ["Te", "3a", 0, 0, 0], ["O", "18f", 0.0642, 0.225, 0.1592]], "relaxed_in": "r²SCAN", "before_relaxation": {"source": "a measured one from the Crystallography Open Database", "space_group": "R-3", "cell": {"a": 7.92, "c": 6.964}, "sites": [["Li", "18f", 0.0302, 0.2669, 0.6757], ["Te", "3a", 0, 0, 0], ["O", "18f", 0.062, 0.2226, 0.1592]]}}, "values": {"formation_energy_eV_per_atom": -1.961, "energy_above_hull_meV_per_atom": 0, "cohesive_energy_eV_per_atom": 4.17, "band_gap_eV": 3.9, "gap_is_direct": false, "least_direct_gap_eV": 4.09, "density_g_per_cm3": 3.52, "volume_Å3_per_atom": 9.62, "magnetic_order": "none", "formation_energy_with_spin_orbit_eV_per_atom": -1.956, "band_gap_with_spin_orbit_eV": 3.9, "least_direct_gap_with_spin_orbit_eV": 4.09, "dimensions_of_bonding": 3, "is_polar": false, "nearest_neighbours_Å": {"Te–O": 1.93, "Li–O": 1.94}, "neighbours": {"Li": "5 O (4 at 1.94 to 2.06 and 1 at 2.42 Å) [distorted LiO₅ square pyramid]", "Te": "6 O at 1.93 Å [TeO₆ octahedron]", "O": "1 Te at 1.93 Å and 5 Li (4 at 1.94 to 2.06 and 1 at 2.42 Å)"}, "shortest_distances_of_other_pairs_Å": {"Li–Li": 2.58}, "lowest_mixture_of_other_formulas": [{"formula": "Li4TeO5", "space_group": "P-1", "share_of_atoms": 0.769, "formation_energy_eV_per_atom": -1.907, "structure_is_from": "the Materials Project"}, {"formula": "Li2O", "space_group": "Fm-3m", "share_of_atoms": 0.231, "formation_energy_eV_per_atom": -1.982, "structure_is_from": "the Materials Project"}], "energy_above_that_mixture_meV_per_atom": -37}, "measured": ["Measured at an unlisted temperature: a = 7.920 Å and c = 6.964 Å (Wisser and Hoppe, Zeitschrift für anorganische und allgemeine Chemie 573, 133, 1989; COD 1536623). The relaxed volume is 0.8% smaller. In the measured cell, the relaxed fractional coordinates put every atom within 0.04 Å of its measured place.", "Measured: volume 9.69 Å³/atom (diffraction).", "Measured: volume 9.70 Å³/atom (diffraction)."], "notes_on_the_results": {"notes": ["Through its 5 O, Li shares edges with 6 Li and 2 Te, and corners with 8 Li (Li–O–Li 101 to 174°) and 1 Te. Through its 6 O, Te shares edges with 12 Li, and corners with 6 Li.", "Learned potentials relaxed some other structures of this formula and put them higher, and DFT didn't calculate them, so one may still be lower.", "The relaxed crystal is itself among the listed phases, one from the Materials Project, and the Materials Project or the COD lists a sample in its space group.", "No moments survive from a start with parallel spins.", "The band gap is indirect, from a point near k = (0.25, 0.62, 0) to Γ. The least direct gap lies at Γ. Here k is in the reciprocal axes of the conventional cell."]}, "run_times": {"relaxation_and_ground_state": ["r²SCAN single point, 3 runs (13 atoms): from 5 s (54 k-points) to 11 s (325 k-points) on 4 vCPUs (AMD EPYC), summing to 27 s.", "r²SCAN relaxation (13 atoms, 100 k-points, 6 steps): 9 s on 4 vCPUs (AMD EPYC).", "r²SCAN single point with band energies, 2 runs (13 atoms, 100 k-points): 6 s (bands at 22 k-points) and 9 s (bands at 91 k-points) on 4 vCPUs (AMD EPYC).", "r²SCAN+SOC single point with band energies (13 atoms, 54 k-points, bands at 10 k-points): 6 s on 16 vCPUs (AMD EPYC).", "Together these used 5.0 vCPU-minutes."]}}